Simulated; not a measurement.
{"formula": "La2O3", "space_group": "Ia-3", "property": "relaxed structure and ground state", "method": {"name": "LDA", "program": "dft", "in_general": "The crystal is relaxed with density functional theory in a plane-wave PAW code, using LDA, the local density approximation, with spin. DFT starts from a learned potential's guess (PET-MAD or PET-OMat) where that lies near the starting structure, and from the starting structure too where the guess goes far. A few collinear magnetic orders are tried wherever a moment survives, and the relaxation keeps the starting symmetry unless such an order lowers it. All this is at 0 K, for perfectly ordered crystals, without zero-point energy, spin–orbit coupling, a Hubbard U or long-range dispersion forces.", "caveats": ["Its PAW files were made for PBE, and in tests two programs' LDA formation energies typically differed by 0.01 eV per atom, and by 0.02 in oxides."]}, "values": {"volume_Å3_per_atom": 17.54, "density_g_per_cm3": 6.17, "formation_energy_eV_per_atom": -3.699, "band_gap_eV": 3.33, "least_direct_gap_eV": 3.5, "magnetic_order": "none"}, "structure": {"cell": {"a": 11.195}, "sites": [["La", "8a", 0, 0, 0], ["La", "24d", 0.2785, 0, 0.25], ["O", "48e", 0.1028, 0.1385, 0.6285]], "relaxed_in": "LDA", "starting_structure": "a calculated one from the Materials Project", "before_relaxation": {"space_group": "Ia-3", "cell": {"a": 11.36}, "sites": [["La", "8a", 0, 0, 0], ["La", "24d", 0.2785, 0, 0.25], ["O", "48e", 0.1021, 0.1395, 0.6283]]}}, "measured": ["Measured at an unlisted temperature: a = 11.420 Å (Bommer, Zeitschrift für anorganische und allgemeine Chemie 241, 273, 1939; COD 1537842). Cells that old were often given in kX units, and so may be 0.2% too short. The relaxed volume is 5.8% smaller. Only the cell is compared, since that entry's coordinates are uncertain."], "notes_on_the_results": {"notes": ["Relaxed La₂O₃: space group Ia-3, 40 atoms in the primitive cell, 17.54 Å³ per atom, 6.17 g/cm³", "Neighbours: La1 has 6 O at 2.41 Å [LaO₆ octahedron, angles 78 to 102°]. La2 has 6 O (2 at 2.38, 2 at 2.39 and 2 at 2.45 Å). O has 4 La at 2.38 to 2.45 Å. The shortest La–La distance is 3.74 Å.", "Formation energy: −3.699 eV per atom, from double hcp La (space group P6_3/mmc) and O₂ molecules.", "Magnetism: no moments survive from a start with parallel spins.", "Band gap (LDA): 3.33 eV, indirect, from H to Γ. The least direct gap is 3.50 eV, at Γ."]}, "run_times": {"this_calculation": ["The learned potential PET-MAD, first guess at the structure, which DFT may not use (40 atoms): 15 s on 4 vCPUs (AMD EPYC).", "LDA single point, 2 runs (40 atoms): 33 s (4×4×4 k-mesh) and 55 s (3×3×3 k-mesh, spin-polarised) on 4 vCPUs (Intel Xeon).", "LDA relaxation (40 atoms, 3×3×3 k-mesh, 5 steps): 9 s on 16 vCPUs (AMD EPYC).", "LDA single point with band energies, 3 runs (40 atoms, 3×3×3 k-mesh): from 11 s (bands at 14 k-points) to 56 s (bands at 19 k-points) on 16 vCPUs, summing to 85 s.", "Together these used 32 vCPU-minutes."]}}